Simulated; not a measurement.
{"formula": "CuGaS2", "space_group": "I-42d", "property": "point defect", "of": {"defect": "Ga on Cu's site"}, "method": {"name": "HSE06 supercell at one k-point, with the atoms held where r²SCAN left them after a search in PBEsol, and corrected for its size", "program": "VASP 6.6.1, with our DFT code for the band gap and the permittivities, and pydefect 0.10.1 for the correction", "known_error": "This sort of defect wasn't checked systematically, but donors' levels deeper than 0.1 eV were 0.3 eV from measured ones on average, and anion vacancies' 0.5 eV."}, "notes": ["Charges from +2 to 0 were calculated, in a supercell of 48 atoms whose images lie 9.9 Å apart. There, at one mean-value k-point, away from Γ, VASP relaxed ten defect structures with PBEsol, and then, with r²SCAN, the best at each charge that the defect held. A relaxation stops, often at its first step in the second functional, once it is predicted to gain under 4 meV more in the first or 8 meV in the second, and that gain is counted. One that runs out of steps may have up to 50 meV left. The size correction (after Kumagai and Oba) uses a static permittivity of 9.5 to 10.2 by axis.", "Only the nearest neighbours are listed, so longer bonds may be left out.", "The remaining notes are on the crystal's structure and ground state.", "r²SCAN puts Cu's and Ag's filled d levels too high, so such a compound's gap is typically 0.6 to 1.1 eV too narrow, and can close."], "caution": "Some of these results are doubtful; see the notes after them.", "values": {"host_band_gap_eV": 2.15, "stable_charges": [2, 0], "further_charges_may_be_stable": true, "transition_levels": [{"charges": "+2/0", "above_valence_band_eV": 1.45, "below_conduction_band_eV": 0.69}]}, "structure": {"cell": {"a": 5.319, "c": 10.511}, "sites": [["Cu", "4a", 0, 0, 0], ["Ga", "4b", 0, 0, 0.5], ["S", "8d", 0.25, 0.25, 0.125]], "relaxed_in": "r²SCAN", "starting_structure": "a measured one from the Crystallography Open Database"}, "ground_state": {"method": "r²SCAN", "program": "our DFT code", "energy_above_hull_meV_per_atom": 0, "magnetic_order": "none"}, "notes_on_the_results": {"notes": ["VASP then ran HSE06 on four of the defect's structures and on the perfect cell, with the atoms held. Those are the states that were stable in r²SCAN or might become so, and the hybrid hasn't tested any other charge. The valence-band top is the perfect cell's highest level, moved by r²SCAN's step from its k-point to the true top, and the gap of 2.1 eV is HSE06's by our DFT code.", "As the Fermi level rises through the gap, the defect's charge goes from +2 to 0. (+2/0) lies 1.45 eV above the valence-band top and 0.69 eV below the conduction-band bottom. It takes more than one electron at once, but there the charge +1 lies 0.09 eV higher, so near that a negative U isn't shown. No negative state was found to be stable in the gap.", "Counting from the valence-band top, the study from r²SCAN's energies, in the same gap, has (+2/+1) at 1.37 eV; (+1/0) unsettled at 1.54 eV. That study's energy at a charge of +1 isn't plain r²SCAN's, whose self-interaction tends to spread a carrier. The trapped electron's energy is taken from its orbital, as calculated in the same structure without that carrier. Not all of that study's levels are settled.", "At a charge of +2, it has 4 S at 2.29 Å, where Cu had 4 S at 2.29 Å. At a charge of 0, it has 3 S at 2.43 to 2.55 Å, 1 Cu at 2.73 Å and 2 Ga at 2.79 to 2.82 Å, where Cu had 4 S at 2.29 Å, and lies 1.3 Å off the site.", "With self-interaction taken out, the study in r²SCAN traps an electron 0.78 eV from the conduction-band bottom, at a charge of +1. Methods can differ by half an eV or more on such a carrier, even on one structure.", "No run was made at a negative charge, since the search stops where PBEsol shows no level of the defect's own for more electrons, so such a state isn't ruled out."]}, "run_times": {"this_property": ["Our DFT code, r²SCAN single point (8 atoms, 75 k-points): 6 s on 4 vCPUs (AMD EPYC).", "Our DFT code, HSE06 single point (8 atoms, 5×5×5 k-mesh): 29 s on 16 vCPUs (AMD EPYC).", "Our DFT code, r²SCAN single point with band energies (8 atoms, 147 k-points, bands at 4 k-points): 5 s on 4 vCPUs (AMD EPYC).", "Our DFT code, r²SCAN DFPT Γ-point phonons, permittivity and Born charges with their ground state (8 atoms, 147 k-points, 147-point k-mesh for the density and further k-points of its own for the field's response): 31 s on 16 vCPUs (AMD EPYC).", "pydefect, finite-size charge corrections, 15 runs: 2 to 4 s each on 4 vCPUs, summing to 37 s.", "Its runs, timed or not, include those on the perfect crystal, and the semilocal search for the defect's structures."]}}